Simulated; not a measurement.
{"formula": "Ti5Si", "space_group": "P-62m", "property": "relaxed structure and formation energy", "method": {"name": "r²SCAN", "program": "dft", "known_error": "On alloys and other crystals with few anions or none in our tests, it missed measured formation enthalpies by 0.05 eV per atom and volumes by 1.5% on average. Its competing phases and elements may have used any of our builds. Put on one zero, their energies agreed within 0.13 meV per atom in nine of ten, but about one magnetic run in fifty ended in another state."}, "notes": ["A learned potential took the relaxation's first steps, and DFT finished it. No distortion of lower symmetry was looked for, except any that an order of spins or orbitals brings, so the crystal may be unstable against one.", "The hull is built from a list of measured and predicted phases of these elements, in the same method. Most of those were relaxed by a learned potential and then loosely by DFT, which in a few left the potential's cell as it was.", "In our tests the cohesive energies of 22 transition metals missed by 0.4 eV per atom on average, and a compound carries its elements' errors in proportion.", "The states at the Fermi level are averaged over about 0.1 eV.", "A label such as Ti1 counts that element's sites, in the structure's order.", "The formation energy is relative to ω-Ti (lower in r²SCAN than its usual form) and diamond Si."], "values": {"formation_energy_eV_per_atom": -0.254, "energy_above_hull_meV_per_atom": 103, "cohesive_energy_eV_per_atom": 4.94, "band_gap_eV": 0.0, "states_at_fermi_level_per_eV_per_atom": 1.04, "unenhanced_sommerfeld_coefficient_mJ_per_K2_per_mol_of_atoms": 2.45, "density_g_per_cm3": 4.58, "volume_Å3_per_atom": 16.15, "magnetic_order": "none", "dimensions_of_bonding": 3, "is_polar": false, "nearest_neighbours_Å": {"Ti–Ti": 2.67, "Ti–Si": 2.73}, "neighbours": {"Ti1": "9 Ti (6 at 2.84 and 3 at 2.88 Å) and 3 Si at 2.88 Å [anticuboctahedron]", "Ti2": "10 Ti (2 at 2.67, 4 at 2.84 and 4 at 2.99 Å) and 2 Si at 2.73 Å [anticuboctahedron]", "Si": "12 Ti (6 at 2.73 and 6 at 2.88 Å) [anticuboctahedron]"}, "lowest_mixture_of_other_formulas": [{"formula": "Ti2Si", "space_group": "I4/mcm", "share_of_atoms": 0.5, "formation_energy_eV_per_atom": -0.714, "structure_is_by_analogy": true}, {"formula": "Ti", "share_of_atoms": 0.5}], "energy_above_that_mixture_meV_per_atom": 103}, "structure": {"cell": {"a": 4.983, "c": 4.507}, "sites": [["Ti", "2c", "1/3", "2/3", 0], ["Ti", "3g", 0.309, 0, 0.5], ["Si", "1a", 0, 0, 0]], "relaxed_in": "r²SCAN", "before_relaxation": {"source": "a calculated one from the Alexandria database", "space_group": "P-62m", "cell": {"a": 4.987, "c": 4.513}, "sites": [["Ti", "2c", "1/3", "2/3", 0], ["Ti", "3g", 0.3108, 0, 0.5], ["Si", "1a", 0, 0, 0]]}}, "notes_on_the_results": {"notes": ["Another structure of this formula, one from the Materials Project in space group R32, lies 50 meV per atom below the crystal. That structure has a formation energy of −0.304 eV per atom and 16.2 Å³ per atom, and is listed with 6 atoms in its primitive cell. On its own mesh of k-points, that structure's gap is zero in r²SCAN.", "No lower state came from starting with parallel or opposed spins."]}, "run_times": {"relaxation_and_ground_state": ["The learned potential PET-MAD, first guess at the structure, which DFT may not use (6 atoms): 9 s on 4 vCPUs (Intel Xeon).", "r²SCAN single point, 17 runs: from 6 s (6 atoms, 384 k-points, light settings) to 58 s (12 atoms, 192 k-points, spin-polarised, light settings) on 4 vCPUs (AMD EPYC), summing to 5.9 min.", "r²SCAN relaxation (6 atoms, 8×8×8 k-mesh, 5 steps): 16 s on 4 vCPUs (AMD EPYC).", "r²SCAN single point with band energies (6 atoms, 576 k-points, bands at 192 k-points): 13 s on 4 vCPUs (AMD EPYC).", "Together these used 26 vCPU-minutes."]}}